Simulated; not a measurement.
{"formula": "Rb2Bi2(SeO3)3F2", "space_group": "Cm", "property": "point defect", "of": {"defect": "Cl on O's site", "site": ["O", "4b", 0.3092, 0.2237, 0.0357]}, "method": {"name": "HSE06 supercell at one k-point, with the atoms held where r²SCAN left them after a search in PBEsol, and corrected for its size", "program": "VASP 6.6.1, with our DFT code for the band gap and the permittivities, and pydefect 0.10.1 for the correction"}, "notes": ["A charge more negative than −1 would be unusual for this defect, and isn't counted. Its last electrons may be trapped on the host's atoms beside it.", "Only the nearest neighbours are listed, so longer bonds may be left out.", "In such a compound of Bi, HSE06's gap may be too wide as well as too narrow, and the levels' depths err with it.", "The remaining notes are on the crystal's structure and ground state.", "With spin–orbit coupling a gap in r²SCAN is usually too narrow, so it needn't be nearer the real one than the gap without."], "caution": "Some of these results are doubtful; see the notes after them.", "values": {"host_band_gap_eV": 4.53, "stable_charges": [1, 0, -1], "further_charges_may_be_stable": true, "transition_levels": [{"charges": "+1/0", "above_valence_band_eV": 2.11, "below_conduction_band_eV": 2.42}, {"charges": "0/-1", "above_valence_band_eV": 2.68, "below_conduction_band_eV": 1.84}]}, "structure": {"cell": {"a": 13.189, "b": 5.971, "c": 7.719, "beta": 92.91}, "sites": [["Rb", "2a", 0, 0, 0], ["Rb", "2a", 0.4246, 0, 0.3419], ["Bi", "2a", 0.1151, 0, 0.5226], ["Bi", "2a", 0.7115, 0, 0.1821], ["Se", "2a", 0.3088, 0, 0.8973], ["Se", "2a", 0.6117, 0, 0.7498], ["Se", "2a", 0.8432, 0, 0.5623], ["O", "2a", 0.1878, 0, 0.8135], ["O", "2a", 0.5843, 0, 0.9635], ["O", "2a", 0.9415, 0, 0.4246], ["O", "4b", 0.0378, 0.2849, 0.6683], ["O", "4b", 0.2723, 0.2842, 0.4775], ["O", "4b", 0.3092, 0.2237, 0.0357], ["F", "4b", 0.0973, 0.2522, 0.2669]], "relaxed_in": "r²SCAN", "starting_structure": "a measured one from the Crystallography Open Database"}, "ground_state": {"method": "r²SCAN", "program": "our DFT code", "energy_above_hull_meV_per_atom": 0, "magnetic_order": "none"}, "notes_on_the_results": {"notes": ["Charges from +1 to −3 were calculated, in a supercell of 54 atoms whose images lie 9.8 Å apart. There, at one mean-value k-point, away from Γ, VASP relaxed 20 defect structures with PBEsol, and then, with r²SCAN, the best at each charge that the defect held. A relaxation stops, often at its first step in the second functional, once it is predicted to gain under 4 meV more in the first or 8 meV in the second, and that gain is counted. One that runs out of steps may have up to 50 meV left. The size correction (after Kumagai and Oba) uses a static permittivity of 11 to 39 by axis. Of three sites it is on the one that is lowest at a charge of +1, by 0.04 and 0.10 eV in PBEsol. Its other charges were started only there, and on another site its levels may differ. Of the six sites that O has, only three were calculated.", "VASP then ran HSE06 on five of the defect's structures and on the perfect cell, with the atoms held. Those are the states that were stable in r²SCAN or might become so, and the hybrid hasn't tested any other charge. The valence-band top is the perfect cell's highest level, moved by r²SCAN's step from its k-point to the true top, and the gap of 4.5 eV is HSE06's by our DFT code. These values leave out spin–orbit coupling, which narrows the ground state's gap by 0.69 eV.", "The study in r²SCAN has these doubts. At a charge of −3, but for the move of the conduction-band bottom to HSE06's, electrons are bound hardly more deeply than in the perfect crystal, if at all, and may lie on the host. So that charge isn't counted. Whether a charge more negative than −1 is stable isn't known, since that turns on an energy that this method can't give. The hybrid ran only on its structures, so a level beside a charge of −3 isn't settled here either.", "As the Fermi level rises through the gap, the defect's charge seems to go from +1 to 0, then −1, then −3. (+1/0) lies 2.11 eV above the valence-band top and 2.42 eV below the conduction-band bottom. (0/−1) lies 2.68 eV above the valence-band top and 1.84 eV below the conduction-band bottom. (−1/−3) isn't settled, and came out 3.54 eV above the valence-band top and 0.99 eV below the conduction-band bottom. It takes more than one electron at once (negative U), and there the charge −2 lies 0.46 eV higher.", "Counting from the valence-band top, the study from r²SCAN's energies, in the same gap, has (+1/0) at 2.04 eV; (0/−1) at 2.62 eV; (−1/−3) at 3.42 eV. Not all of that study's levels are settled.", "At a charge of +1, it has 1 Se at 2.32 Å, 1 Bi at 2.88 Å and 2 Rb at 3.04 to 3.33 Å, where O had 1 Se at 1.71 Å, 1 Bi at 2.41 Å and 2 Rb at 3.04 Å, and lies 0.5 Å off the site. At a charge of 0, with one unpaired electron and 54% of the atoms' spin on one Se, it has 1 Bi at 2.61 Å, 1 Se at 2.82 Å, 2 Rb at 3.04 to 3.33 Å and 1 O at 3.06 Å, where O had 1 Se at 1.71 Å, 1 Bi at 2.41 Å, 1 O at 2.65 Å and 2 Rb at 3.04 Å, and lies 0.5 Å off the site, and one Se atom has moved 0.9 Å away from the defect's site. At a charge of −1, it has 1 Bi at 2.60 Å, 2 O at 2.90 to 3.10 Å, 2 Rb at 2.97 to 3.27 Å and 1 Se at 3.12 Å, where O had 1 Se at 1.71 Å, 1 Bi at 2.41 Å, 2 O at 2.66 Å and 2 Rb at 3.04 Å, and lies 0.5 Å off the site, and one Se atom has moved 1.2 Å away from the defect's site. At a charge of −3, it has 1 Bi at 2.72 Å, 1 Se at 2.90 Å, 3 O at 3.08 to 3.25 Å and 2 Rb at 3.09 to 3.34 Å, where O had 1 Se at 1.71 Å, 1 Bi at 2.41 Å, 3 O at 2.65 to 3.30 Å and 2 Rb at 3.04 Å, and lies 0.5 Å off the site, and one Se atom has moved 1.5 Å away from the defect's site.", "At a charge of −3, HSE06 leaves a force of 0.9 eV/Å, net of any in the perfect cell, on an atom, so that state might gain up to some tenths of an eV by relaxing.", "The remaining notes are on the crystal's structure and ground state.", "Without spin–orbit coupling, a wide gap in r²SCAN of an oxide of Bi is typically within about 10% of the measured edge of absorption."], "on_the_method": {"known_error": "Twenty donors' levels were 0.13 eV from measured ones on average, but the eight deeper than 0.1 eV were 0.3 off and the worst 1.2."}}, "run_times": {"this_property": ["Our DFT code, r²SCAN single point (18 atoms, 36 k-points): 13 s on 4 vCPUs (AMD EPYC).", "Our DFT code, HSE06 single point with band energies (18 atoms, 30 k-points, bands at 3 k-points): 82 s on 16 vCPUs (AMD EPYC).", "Our DFT code, r²SCAN single point with band energies (18 atoms, 75 k-points, bands at 4 k-points): 53 s on 4 vCPUs (Intel Xeon).", "Our DFT code, r²SCAN DFPT Γ-point phonons, permittivity and Born charges with their ground state (18 atoms, 36 k-points, further k-points of its own for the field's response): 70 s on 16 vCPUs (AMD EPYC).", "pydefect, finite-size charge corrections, 25 runs: 2 to 4 s each on 4 vCPUs, summing to 63 s.", "Its runs, timed or not, include those on the perfect crystal, and the semilocal search for the defect's structures."]}}